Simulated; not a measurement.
{"formula": "MgMn2(PO4)2", "space_group": "P-1", "property": "effective masses", "method": {"name": "r²SCAN+U without spin–orbit coupling or phonons, as the bare bands' conductivity masses, averaged over each edge's carriers at 300 K", "program": "The DFT code and BoltzTraP2 26.3.1"}, "notes": ["A carrier's mass is the harmonic mean over directions.", "The distance to the next band is the least at one k-point, among the states within 0.1 eV of the edge.", "The moments are held in their order, which a real crystal may have lost at 300 K. Another order, even of nearly the same energy, can halve or double a heavy mass.", "Values are capped at 50 mₑ. A heavier mass is only rough, and the interpolation's noise can make it far too light.", "These masses can depend strongly on the U, and with the same U two codes differed by a quarter in one of our tests. Real carriers in such a crystal may hop as small polarons, which are left out.", "The remaining notes are on the crystal's structure and ground state.", "In our tests on oxides of divalent Mn or Ni, the gap in r²SCAN with a U was mostly too narrow, by up to 1.8 eV.", "r²SCAN+U can choose the wrong magnetic order, or give one to a crystal that really has none."], "caution": "Some of these results are doubtful; see the notes after them.", "values": {"electron_mass_mₑ": 0.52, "electron_masses_by_direction_mₑ": {"at 14° from b": 0.48, "at 15° from [101]": 0.53, "at 22° from [1−1−1]": 0.54}, "electron_density_of_states_mass_mₑ": 0.51, "effective_density_of_conduction_states_at_300_K_per_cm3": 9.1e+18, "distance_to_the_next_conduction_band_of_its_spin_eV": 0.98, "hole_mass_mₑ": 16, "hole_masses_by_direction_mₑ": {"at 10° from [1−10]": 8.1, "at 11° from the normal to the ab plane": 25, "at 9° from [110]": "over 50"}, "hole_density_of_states_mass_mₑ": 14, "effective_density_of_valence_states_at_300_K_per_cm3": 1.3e+21, "distance_to_the_next_valence_band_of_its_spin_eV": 0.2}, "structure": {"cell": {"a": 4.767, "b": 5.532, "c": 6.329, "alpha": 89.61, "beta": 83.91, "gamma": 71.16}, "sites": [["Mg", "1a", 0, 0, 0], ["Mn", "2i", 0.2734, 0.408, 0.2976], ["P", "2i", 0.3763, 0.2118, 0.7881], ["O", "2i", 0.1938, 0.2685, 0.0097], ["O", "2i", 0.2223, 0.4193, 0.6342], ["O", "2i", 0.3093, 0.7719, 0.1966], ["O", "2i", 0.3638, 0.9474, 0.7254]], "relaxed_in": "r²SCAN+U (U = 1.7 eV on Mn)", "starting_structure": "a calculated one from the Materials Project"}, "ground_state": {"method": "r²SCAN+U", "program": "dft", "energy_above_hull_meV_per_atom": 33, "magnetic_order": "antiferromagnetic"}, "notes_on_the_results": {"notes": ["Holes: 8.05 mₑ at 10° from [1−10], 24.7 at 11° from the normal to the ab plane and 58 at 9° from [110], with a harmonic mean of 16.5. Their density-of-states mass, with all bands and valleys, is 14.1 mₑ. At the edge's own wavevector, the next band of its spin lies 0.33 eV lower. Among the states within 0.1 eV of the edge, that vertical distance falls to about 0.20 eV.", "The magnetic cell is twice as large as the crystal's primitive cell. That folds the bands, so the next band can be the same one, brought from another wavevector.", "The remaining notes are on the crystal's structure and ground state.", "Learned potentials relaxed some other structures of this formula and put them higher, and DFT didn't calculate them, so one may still be lower."], "on_the_method": {"known_error": "We have no test on magnets or on bands as narrow as its holes', whose masses depend strongly on the functional and the U, and whose real carriers often hop as small polarons."}}, "run_times": {"this_property": ["r²SCAN+U single point with band energies, 6 runs (26 atoms, 120 k-points, spin-polarised): from 17 s (bands at 1 k-point) to 58 s (bands at 320 k-points) on 16 vCPUs (AMD EPYC), summing to 4.3 min.", "BoltzTraP2, band interpolation and Boltzmann transport (26 atoms, 6 bands, 580 irreducible k-points): 9 s on 4 vCPUs (AMD EPYC).", "Together these used 69 vCPU-minutes."]}}